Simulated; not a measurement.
{"formula": "Fe2RhPt", "space_group": "P4/mmm", "property": "plasma frequency and Fermi velocity", "method": {"name": "r²SCAN", "program": "The DFT code and BoltzTraP2 26.3.1", "known_error": "In our tests on 28 metals, its plasma frequencies missed the measured ones by 13% in the median and were mostly too high, most of all in the magnets Fe and FeSn, at 1.7 and 2.6 times the measured."}, "notes": ["BoltzTraP2 interpolated the bands from 450 irreducible k-points. The sums over the Fermi surface are at 300 K, without spin–orbit coupling. The plasma frequency is Drude's, unscreened. All electrons are taken to have one mean free path λ, which isn't calculated. Correlations that make electrons heavier are left out.", "These are the figures of the magnetic order that is given, and can change much with that order.", "The remaining notes are on the crystal's structure and ground state.", "r²SCAN puts the magnetic metals Cr, Fe and Co too low in energy beside many of their compounds, so one that has been made can seem unstable, most of all where that element is among its competing phases.", "r²SCAN can give a metal moments that are too large, or that the real one lacks, and can choose the wrong order."], "values": {"plasma_frequency_eV": 4.33, "rms_fermi_velocity_1e5_m_per_s": 4.37, "resistivity_times_mean_free_path_1e-16_ohm_m2": 12.0, "lowest_plasma_frequency_eV": 3.31, "highest_plasma_frequency_eV": 5.87, "resistivity_times_mean_free_path_along_best_axis_1e-16_ohm_m2": 6.68, "resistivity_times_mean_free_path_along_worst_axis_1e-16_ohm_m2": 20.0}, "structure": {"cell": {"a": 3.95, "c": 3.47}, "sites": [["Fe", "2e", 0, 0.5, 0.5], ["Rh", "1a", 0, 0, 0], ["Pt", "1c", 0.5, 0.5, 0]], "relaxed_in": "r²SCAN", "starting_structure": "a calculated one from the Alexandria database"}, "ground_state": {"method": "r²SCAN", "program": "dft", "energy_above_hull_meV_per_atom": 13, "magnetic_order": "antiferromagnetic"}, "notes_on_the_results": {"notes": ["The plasma frequency is 3.31 eV in the ab plane and 5.87 along c, with a root mean square of 4.33. On their own k-mesh, these sums have 0.51 states per eV and atom at the Fermi level.", "The resistivity times λ is 20.0 × 10⁻¹⁶ Ω m² in the ab plane and 6.68 along c, with a harmonic mean of 12.0."]}, "run_times": {"this_property": ["r²SCAN single point with band energies, 5 runs (8 atoms, 810 k-points, spin-polarised): from 12 s (bands at 75 k-points) to 23 s (bands at 320 k-points) on 16 vCPUs (AMD EPYC), summing to 84 s.", "BoltzTraP2, band interpolation and Boltzmann transport, 3 runs (8 atoms, 16 bands): from 9 s (75 irreducible k-points) to 10 s (450 irreducible k-points) on 4 vCPUs (AMD EPYC), summing to 29 s.", "Together these used 24 vCPU-minutes."]}}